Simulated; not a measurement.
{"material": "amorphous Y₃₉Hf₃₁Al₃₀ oxide", "nominal_atomic_percent": {"Al": 11.3, "Hf": 11.68, "O": 62.34, "Y": 14.69}, "how_its_cells_were_made": "The learned potential PET-MAD-S 1.6 cooled 6 melts of about 100 atoms (starting temperature 3900 to 4500 K) at 86 to 99 K/ps, with its pressure corrected to DFT's, to 45% of their starting temperature, and then to 300 K in a few ps. VASP, in r²SCAN+rVV10 without spin, then relaxed each glass's atoms and volume at 0 K. Springs kept the hot anions from pairing. So fast a quench leaves more disorder than a real glass has, and the composition may really crystallise or unmix.", "cell": "Number 1 of 6. One cell's values scatter about the glass's.", "atoms_in_the_cell": {"Al": 11, "Hf": 12, "O": 63, "Y": 15}, "structure": {"method": "A learned potential's quench, last relaxed in r²SCAN+rVV10 by our DFT code.", "cubic_cell_side_angstrom": 10.872, "positions_angstrom": {"Al": [[0.12, 5.87, 0.11], [1.65, 8.57, 0.39], [0.35, 7.68, 7.68], [0.94, 3.11, 9.86], [6.26, 5.02, 0.27], [4.9, 3.21, 1.75], [10.76, 4.81, 7.93], [0.93, 3.09, 4.87], [5.13, 9.51, 2.81], [1.17, 6.1, 3.77], [1.71, 3.9, 1.74]], "Hf": [[5.56, 3.73, 8.47], [9.2, 4.57, 4.8], [5.85, 2.72, 5.19], [10.57, 1.17, 3.38], [9.29, 3.49, 1.13], [3.46, 8.29, 5.71], [1.1, 9.23, 3.03], [5.88, 8.5, 10.7], [0.82, 10.34, 6.31], [8.39, 6.25, 9.51], [9.14, 8.38, 4.56], [6.25, 10.46, 5.88]], "O": [[7.43, 3.98, 5.47], [6.86, 6.63, 0.3], [9.54, 6.89, 0.27], [8.48, 6.46, 4.81], [0.1, 7.5, 3.64], [7.3, 1.36, 5.34], [6.83, 5.47, 8.39], [1.04, 2.82, 3.07], [10.49, 2.37, 10.77], [2.32, 9.97, 10.45], [7.63, 8.29, 9.55], [0.8, 3.26, 8.09], [9.0, 1.69, 2.17], [2.02, 0.11, 7.75], [2.46, 8.25, 1.96], [8.98, 10.72, 9.88], [3.39, 4.22, 8.22], [10.14, 0.4, 7.29], [10.82, 4.72, 1.5], [2.61, 3.21, 5.43], [4.71, 1.88, 8.86], [9.53, 4.29, 6.84], [1.11, 1.21, 5.15], [0.18, 9.32, 1.09], [1.97, 8.47, 7.12], [7.27, 2.64, 8.43], [0.47, 4.87, 4.82], [9.97, 2.59, 4.82], [10.44, 8.64, 6.25], [1.17, 6.03, 7.68], [5.45, 4.88, 1.82], [2.25, 5.35, 2.56], [8.37, 8.3, 2.72], [5.36, 2.52, 3.31], [10.18, 10.17, 4.01], [6.38, 10.29, 3.79], [4.39, 6.78, 6.71], [1.77, 4.35, 10.8], [5.07, 10.24, 9.91], [2.57, 6.69, 4.69], [2.04, 1.74, 9.83], [9.51, 6.96, 8.02], [3.21, 2.76, 1.67], [1.34, 0.34, 2.56], [7.64, 8.88, 5.87], [8.53, 4.45, 2.85], [5.76, 6.15, 4.14], [5.8, 2.06, 0.7], [5.39, 8.11, 1.75], [4.29, 0.06, 2.22], [6.97, 10.14, 0.84], [0.07, 9.01, 8.86], [10.23, 4.95, 9.63], [4.92, 4.57, 10.2], [4.61, 1.17, 5.64], [5.13, 4.1, 6.48], [4.41, 8.56, 4.04], [4.67, 9.55, 6.76], [1.43, 6.99, 10.57], [2.11, 9.7, 4.74], [7.2, 0.0, 7.62], [7.84, 4.28, 0.03], [4.25, 7.66, 9.84]], "Y": [[2.93, 5.18, 6.33], [3.07, 1.28, 3.73], [6.87, 0.9, 2.33], [0.32, 0.17, 9.62], [7.34, 6.36, 2.68], [8.75, 2.12, 6.9], [6.84, 0.78, 9.63], [6.49, 6.07, 6.17], [8.97, 9.01, 0.6], [3.09, 5.76, 9.67], [4.04, 6.65, 2.85], [3.7, 0.92, 0.12], [2.88, 2.1, 7.6], [3.45, 9.39, 8.64], [8.83, 9.36, 7.94]]}}, "density": {"method": "The volume that VASP's r²SCAN+rVV10 gave after the learned potential's quench.", "known_error": "It was 4% from the measured density (root mean square) in 45 oxide glasses and dense films.", "g_per_cm3": 6.18}, "thermal_conductivity": {"method": "Calculated by the harmonic theory of Allen and Feldman, in r²SCAN+rVV10 without spin, by our plane-wave PAW DFT code. That relaxed the cell's atoms again at its volume, to 0.003 eV/Å, and found its force constants by perturbation theory, at 500 eV and Γ. They were interpolated to 4×4×4 wavevectors, with the long-ranged forces of the Born charges. A mode's diffusivity sums its couplings to the others by the heat flux, and we gave that sum's delta function a Gaussian's standard deviation of 1.1 meV, which is four spacings of the lower half of the modes. The modes have Bose–Einstein statistics, and the structure is frozen at every temperature. Anharmonicity, the long free paths of sound waves, any electrons' heat and a film's interfaces are left out.", "known_error": "It usually reads low, and it failed its check on films. For about 55 bulk oxide glasses at room temperature, it gave a median 0.8 of the measured value, and 0.65 to 1.1 for eight in ten. About a quarter of those were measured as diffusivities, which we multiplied by our own heat capacities. For 19 oxide and nitride films the median was 0.8 too, but that range was 0.5 to 1.6, and it predicted the changes between one laboratory's films no better than assuming none. In–Zn and In–Ga–Zn oxides read 0.45 to 0.75, and no oxide of Hf or Zr could be checked. Other temperatures are nearly unchecked, and the cold values can be much lower still, as Si₃N₄'s was at 100 K.", "at_300_k_w_per_m_k": 0.876, "along_x_y_and_z_at_300_k_w_per_m_k": [0.877, 0.907, 0.844], "by_temperature_w_per_m_k": {"100 K": 0.425, "150 K": 0.598, "200 K": 0.723, "250 K": 0.813, "300 K": 0.876, "400 K": 0.955, "500 K": 0.999, "600 K": 1.03}}, "dielectric_response": {"method": "Perturbation theory in r²SCAN+rVV10 by our DFT code, on a shifted 2×2×2 mesh, with the ions' part from the harmonic modes at Γ. One soft mode can dominate that part in a cell.", "known_error": "These weren't themselves checked against measurements. In 356 oxide cells both constants were a median 2% above those of a method in VASP, whose static constant erred by about 25% against measured oxides. That one was 1.6 to 1.8 times too high for five of nine films with much La or Zr, and only 0.4 to 0.6 of the four highest measured constants, those of Nb₂O₅, SrTa₂O₆, LaLuO₃ and a bismuth borate.", "electronic_dielectric_constant": 3.77, "static_dielectric_constant": 17.8, "mean_born_charges_e": {"Al": 2.87, "Hf": 4.74, "O": -2.3, "Y": 3.77}}, "run_times": ["r²SCAN+rVV10 relaxation, perturbation theory with a field and Allen–Feldman sums in our DFT code (101 atoms): 689 s on 16 vCPUs (AMD EPYC)."]}